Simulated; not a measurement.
{"formula": "CrSb3(PO4)6", "space_group": "R3", "property": "band gap", "method": {"name": "HSE06, without phonons or spin–orbit coupling, but for the values that name the coupling", "program": "dft", "known_error": "In our tests on 44 magnetic insulators of 3d metals, HSE06 missed the measured gap, mostly an edge of absorption, by 0.7 eV on average, and was usually too wide."}, "notes": ["The least direct gap is taken within one spin.", "HSE06's band edges were sought on its k-mesh, at points where the ground state's bands lie at or near their edges, and where its own levels pointed to a narrower gap. So a place that symmetry doesn't fix is usually taken from those bands, and is only rough.", "Excitations within a partly filled d shell can absorb light far below this gap.", "That is with the moments along c, and is only an estimate, since a magnet's band edges may be other states in the two methods.", "Coordinates of k are in the reciprocal axes of the conventional cell.", "The remaining notes are on the crystal's structure and ground state.", "r²SCAN+U can choose the wrong magnetic order, or give one to a crystal that really has none."], "caution": "The crystal's structure or ground state is in some doubt; see the notes after the results.", "values": {"band_gap_eV": 4.1, "gap_type": "indirect", "valence_top_at": "near k = (0.73, −0.36, 0.02)", "conduction_bottom_at": "Γ", "least_direct_gap_eV": 4.16, "least_direct_gap_at": "Γ", "band_gap_with_spin_orbit_eV": 4.11, "sizes_of_the_largest_moments_within_atomic_spheres_μB": {"Cr": 2.45}}, "structure": {"cell": {"a": 8.295, "c": 22.232}, "sites": [["Cr", "3a", 0, 0, 0.0054], ["Sb", "3a", 0, 0, 0.2145], ["Sb", "3a", 0, 0, 0.5], ["Sb", "3a", 0, 0, 0.7086], ["P", "9b", 0.0033, 0.2853, 0.1051], ["P", "9b", 0.0016, 0.7127, 0.6085], ["O", "9b", 0.0819, 0.22, 0.7594], ["O", "9b", -0.001, 0.8029, 0.5479], ["O", "9b", 0.0819, 0.2197, 0.0568], ["O", "9b", -0.0271, 0.8034, 0.2687], ["O", "9b", 0.1434, 0.4611, 0.8332], ["O", "9b", 0.1978, 0.7527, 0.3244], ["O", "9b", 0.1938, 0.7527, 0.6223], ["O", "9b", 0.1314, 0.4969, 0.114]], "relaxed_in": "r²SCAN+U (U = 1 eV on Cr)", "starting_structure": "a calculated one from the Materials Project"}, "ground_state": {"method": "r²SCAN+U", "program": "dft", "energy_above_hull_meV_per_atom": 0, "band_gap_eV": 2.78, "band_gap_with_spin_orbit_eV": 2.79, "magnetic_order": "ferromagnetic", "kind_of_order_is_decided_in_this_method": false}, "notes_on_the_results": {"notes": ["Both edges belong to the majority spin.", "The gap with spin–orbit coupling is HSE06's, plus the 0.01 eV that the coupling adds to the gap in r²SCAN+U on this structure.", "The remaining notes are on the crystal's structure and ground state.", "The crystal's relaxation moved far from the starting structure.", "The magnetic order is undecided, since the lowest states are too close to rank with confidence. The spins lie 8.3 Å or more apart and hardly couple, so they would be paramagnetic at all but the lowest temperatures."]}, "run_times": {"this_property": ["HSE06 single point with band energies (34 atoms, 16 k-points, bands at 3 k-points, spin-polarised): 1.8 min on 16 vCPUs (AMD EPYC)."]}}